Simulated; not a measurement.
{"formula": "FeCo3N", "space_group": "Pm-3m", "property": "magnetic moments under pressure", "method": {"name": "r²SCAN, from cells of slightly less and more volume with the shape and atoms relaxed, at 0 K", "program": "dft", "known_error": "In our tests of r²SCAN on three strongly magnetic metals, the net moment's fall with pressure was within 12% of the measured one in two of them, but three times too small in YFe₂, and in 29 crystals whose d ln m/d ln V was 1 or more, another meta-GGA found no magnetic order in half, and typically differed by a factor of two in the rest."}, "notes": ["The remaining notes are on the crystal's structure and ground state.", "r²SCAN can give a metal moments that are too large, or that the real one lacks, and can choose the wrong order.", "r²SCAN puts the magnetic metals Cr, Fe and Co too low in energy beside many of their compounds, so this crystal's energy above the hull may be too high."], "structure": {"cell": {"a": 3.717}, "sites": [["Fe", "1a", 0, 0, 0], ["Co", "3c", 0, 0.5, 0.5], ["N", "1b", 0.5, 0.5, 0.5]], "relaxed_in": "r²SCAN", "starting_structure": "a calculated one from the Alexandria database"}, "values": {"log_moment_slope_with_log_volume": 0.43, "hydrostatic_bulk_modulus_GPa": 232}, "ground_state": {"method": "r²SCAN", "program": "dft", "energy_above_hull_meV_per_atom": 84, "magnetic_order": "ferromagnetic"}, "notes_on_the_results": {"notes": ["With 2% less and more volume (steps of 0.02 in ln V), and the shape and atoms relaxed, in the same magnetic order, the pressure changes by +4.81 and −4.47 GPa, which is a bulk modulus of 232 GPa.", "The integral of the spin density's size, which is 1.76 μB per atom, changes by −0.98% when squeezed and by +0.74% when stretched, so d ln m/d ln V is 0.43. The net moment changes by −0.059 and +0.041 μB per formula unit."]}, "run_times": {"this_property": ["r²SCAN relaxation in a fixed cell, 3 runs (5 atoms, 13×13×13 k-mesh, spin-polarised, 1 step): 6 to 9 s each on 16 vCPUs (Intel Xeon), summing to 21 s."]}}